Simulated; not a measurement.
{"formula": "V2OF5", "space_group": "P1", "property": "band gap and magnetic moments under pressure", "method": {"name": "r²SCAN+U (U = 1 eV on V), from cells of slightly less and more volume with the shape and atoms relaxed, at 0 K", "program": "dft", "known_error": "In our tests of r²SCAN on nine mostly stiff crystals without moments, the gap's dE/d ln V was on average 1.0 eV from the measured one and its dE/dP 7 meV per GPa, though a soft crystal's error per GPa can be many times that, and those tests say nothing of a magnet's slopes."}, "notes": ["The remaining notes are on the crystal's structure and ground state.", "In our tests on five chlorides and bromides, the gap in r²SCAN with a U was up to 1.5 eV too narrow. We have tested no fluoride, whose gap may be several eV too narrow.", "r²SCAN+U can choose the wrong magnetic order, or give one to a crystal that really has none."], "caution": "Some of these results are doubtful; see the notes after them.", "values": {"gap_slope_with_pressure_meV_per_GPa": -24.0, "gap_slope_with_log_volume_eV": 0.56, "least_direct_gap_slope_with_log_volume_eV": 0.65, "log_moment_slope_with_log_volume": 0.04, "hydrostatic_bulk_modulus_GPa": 23.1}, "structure": {"cell": {"a": 5.137, "b": 5.326, "c": 12.572, "alpha": 88.12, "beta": 89.51, "gamma": 61.28}, "sites": [["V", "1a", 0, 0, 0], ["V", "1a", 0.0073, 0.0062, 0.4883], ["V", "1a", 0.2976, 0.3724, 0.1596], ["V", "1a", 0.3248, 0.3466, 0.6648], ["V", "1a", 0.6417, 0.6897, 0.333], ["V", "1a", 0.6885, 0.6628, 0.821], ["O", "1a", 0.0941, 0.656, 0.0844], ["O", "1a", 0.2467, 0.8818, 0.3903], ["O", "1a", 0.9312, 0.5388, 0.7254], ["F", "1a", 0.064, 0.4758, 0.2861], ["F", "1a", 0.1288, 0.1323, 0.1195], ["F", "1a", 0.1874, 0.2234, 0.5468], ["F", "1a", 0.2582, 0.685, 0.5854], ["F", "1a", 0.387, 0.8237, 0.9413], ["F", "1a", 0.3938, 0.0069, 0.7453], ["F", "1a", 0.4619, 0.4734, 0.7838], ["F", "1a", 0.542, 0.5281, 0.2167], ["F", "1a", 0.5826, 0.0137, 0.2486], ["F", "1a", 0.6034, 0.1868, 0.0534], ["F", "1a", 0.7106, 0.3528, 0.4174], ["F", "1a", 0.7364, 0.1431, 0.6116], ["F", "1a", 0.7777, 0.8183, 0.4513], ["F", "1a", 0.8486, 0.8959, 0.8807], ["F", "1a", 0.9141, 0.3657, 0.9243]], "relaxed_in": "r²SCAN+U (U = 1 eV on V)", "starting_structure": "a calculated one from the Materials Project"}, "ground_state": {"method": "r²SCAN+U", "program": "dft", "energy_above_hull_meV_per_atom": 0, "band_gap_eV": 1.34, "magnetic_order": "ferromagnetic", "kind_of_order_is_decided_in_this_method": false}, "notes_on_the_results": {"notes": ["With 2% less and more volume (steps of 0.02 in ln V), and the shape and atoms relaxed, in the same magnetic order, the pressure changes by +0.49 and −0.44 GPa, which is a bulk modulus of 23.1 GPa. Each 1% of volume changes a by 0.50%, b by 0.13% and c by 0.46%, and the angles too.", "The r²SCAN+U gap changes by −11 meV when squeezed and by +11 meV when stretched, so dE/d ln V is 0.56 eV and dE/dP is −24.0 meV per GPa.", "The least direct gap changes by −13 meV when squeezed and by +13 meV when stretched, so its dE/d ln V is 0.65 eV and its dE/dP is −28.1 meV per GPa.", "The integral of the spin density's size, which is 0.44 μB per atom, changes by −0.08% when squeezed and by +0.07% when stretched, so d ln m/d ln V is 0.04. The net moment doesn't change.", "A slope of under 1 eV in the volume is within the method's error, so even its sign is unsure.", "The remaining notes are on the crystal's structure and ground state.", "The magnetic order is undecided, since the lowest states are too close to rank with confidence.", "The gap depends on the order: in r²SCAN+U and on the same k-points, another state, with a net moment of 1.0 μB per formula unit, has a gap that is 0.12 eV wider."]}, "run_times": {"this_property": ["r²SCAN+U relaxation in a fixed cell, 9 runs (24 atoms, 140 k-points, spin-polarised): from 1.9 min (2 steps) to 5.5 min (6 steps) on 16 vCPUs (AMD EPYC), summing to 35 min.", "r²SCAN+U single point with band energies, 3 runs (24 atoms, 140 k-points, bands at 58 k-points, spin-polarised): 56 to 98 s each on 16 vCPUs (AMD EPYC), summing to 4.1 min.", "Together these used 10 vCPU-hours."]}}